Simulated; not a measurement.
{"material": "amorphous W₅₈Ni₂₈Si₁₄", "nominal_atomic_percent": {"Ni": 28.0, "Si": 14.0, "W": 58.0}, "how_its_cells_were_made": "The learned potential PET-MAD-S 1.6 cooled 6 melts of about 100 atoms (starting temperature 2800 to 3100 K) at 31 to 34 K/ps, with its pressure corrected to DFT's, to 45% of their starting temperature, and then to 300 K in a few ps. VASP, in r²SCAN at one k-point, without spin, then relaxed each glass's atoms and volume at 0 K. So fast a quench leaves more disorder than a real glass has, and the composition may really crystallise or unmix.", "cell": "Number 4 of 6. One cell's values scatter about the glass's.", "atoms_in_the_cell": {"Ni": 28, "Si": 14, "W": 58}, "structure": {"method": "A learned potential's quench, relaxed in r²SCAN by VASP.", "cubic_cell_side_angstrom": 11.203, "positions_angstrom": {"Ni": [[9.49, 9.96, 2.01], [10.84, 3.89, 6.83], [9.95, 0.89, 0.59], [7.03, 3.41, 5.28], [3.78, 6.85, 7.52], [4.8, 0.81, 7.21], [7.41, 10.38, 0.78], [7.96, 10.68, 3.57], [1.6, 1.07, 4.32], [0.4, 10.25, 1.02], [4.24, 9.07, 1.86], [7.7, 4.27, 2.9], [2.9, 3.0, 3.92], [1.32, 2.53, 2.1], [7.1, 11.15, 7.43], [8.48, 1.78, 4.17], [1.54, 6.75, 1.2], [6.51, 6.8, 10.71], [0.14, 8.16, 10.93], [8.35, 2.78, 0.53], [10.25, 5.91, 8.26], [0.65, 4.46, 9.0], [9.84, 5.99, 2.68], [2.82, 1.89, 7.5], [0.61, 10.33, 9.64], [1.96, 8.8, 2.53], [6.71, 3.36, 10.04], [10.75, 1.96, 5.2]], "Si": [[0.75, 9.96, 4.09], [5.64, 0.38, 9.16], [7.34, 5.3, 9.24], [1.51, 2.39, 9.17], [1.64, 2.84, 5.97], [0.66, 4.78, 1.79], [3.99, 1.04, 4.13], [8.14, 1.09, 2.03], [5.98, 8.67, 0.59], [10.97, 8.11, 2.02], [9.27, 3.77, 4.92], [11.06, 8.06, 8.69], [5.35, 4.9, 4.23], [10.55, 1.11, 9.41]], "W": [[4.47, 8.29, 9.6], [10.23, 6.12, 5.51], [7.64, 6.23, 4.64], [2.94, 4.34, 7.93], [8.05, 0.97, 9.76], [1.2, 6.34, 7.0], [7.04, 9.4, 9.47], [5.8, 2.68, 3.12], [11.03, 3.1, 11.13], [8.33, 4.95, 6.98], [0.5, 0.48, 7.19], [3.76, 2.15, 1.49], [5.27, 7.22, 5.36], [2.13, 6.56, 9.7], [4.0, 6.64, 0.46], [7.15, 9.2, 5.67], [9.95, 3.16, 2.45], [9.44, 8.38, 4.14], [4.81, 9.44, 7.14], [2.69, 10.87, 6.03], [6.58, 2.56, 7.76], [1.71, 0.94, 0.03], [4.47, 9.73, 4.34], [8.82, 7.48, 9.77], [9.56, 9.89, 10.69], [6.13, 6.33, 2.17], [4.39, 10.88, 0.06], [6.66, 8.66, 3.1], [2.58, 11.13, 2.28], [10.73, 0.74, 3.0], [10.75, 5.74, 10.89], [3.24, 4.79, 2.34], [8.35, 5.2, 0.57], [0.59, 4.29, 4.22], [4.1, 2.44, 9.87], [9.46, 10.27, 8.12], [0.14, 8.83, 6.19], [2.42, 4.19, 11.03], [5.48, 4.2, 0.8], [5.62, 0.02, 2.49], [2.72, 8.16, 5.56], [6.38, 0.84, 5.19], [9.2, 3.57, 9.19], [2.41, 9.14, 11.16], [6.15, 1.51, 0.36], [8.47, 7.75, 1.17], [8.94, 7.93, 7.02], [3.05, 5.33, 5.36], [4.47, 2.9, 5.81], [3.68, 7.17, 3.24], [0.97, 6.84, 3.93], [5.64, 5.0, 6.85], [2.17, 8.87, 8.11], [3.03, 11.15, 8.99], [8.99, 1.86, 7.1], [9.41, 10.84, 5.56], [4.74, 5.24, 9.49], [6.45, 7.28, 7.94]]}}, "density": {"method": "The volume that VASP's r²SCAN gave after the learned potential's quench.", "known_error": "Against 31 measured amorphous metals it was 3% high on average, and its root-mean-square error in a change was 9%.", "g_per_cm3": 15.0}, "resistivity": {"method": "Calculated by the Kubo–Greenwood formula, in r²SCAN without spin, by our plane-wave PAW DFT code, at 500 eV on a shifted 3×3×3 mesh. The formula's delta function is broadened to a half-width of 0.1 eV at 1/e of its height. The conductivity is averaged over the axes. The structure is VASP's relaxed one, with no thermal motion, so the temperature enters only by the Fermi function. Spin–orbit coupling, localisation beyond the cell, and a real sample's impurities, voids and surfaces are left out.", "known_error": "It narrowly missed our bar on 93 measured amorphous metals with under 40% of Mn, Fe and Co. It was about 10% low on average, and the root-mean-square error of the logarithm was 26% (32% among films), against 53% for one constant. By a split made afterwards, the 71 that are based on transition metals give 21% against 28%, with 83% of clearly different pairs in the right order, where our bar is 85%. All ten that measure over 300 µΩ cm came out at 0.4 to 0.7 of that. Only one of the 93 held nitrogen, and none was a boride or phosphide of an early transition metal.", "at_300_k_microohm_cm": 165.0, "at_other_broadenings_microohm_cm": {"0.05 eV": 162.0, "0.2 eV": 159.0, "0.4 eV": 157.0}, "notes_on_the_results": {"cautions": ["Among the checked alloys that were calculated at 100 to 200 µΩ cm, one constant did as well as this method (22%), so a small difference from another such alloy may not be real."]}}, "density_of_states": {"method": "Our sums over the same levels, in r²SCAN without spin, by our plane-wave PAW DFT code, each broadened by exp(−x²/s²) with s = 0.15 eV, and counting both spins.", "known_error": "It wasn't checked against measurements. A measured Sommerfeld coefficient is larger than the bare one, by the electrons' coupling to vibrations and spins.", "at_the_fermi_level_per_ev_and_atom": 0.64}, "run_times": ["r²SCAN ground state and Kubo–Greenwood sums in our DFT code (100 atoms): 258 s on 16 vCPUs (AMD EPYC)."]}